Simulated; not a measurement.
{"film": "amorphous In–Ga–Zn oxide (In:Ga:Zn = 1:1:4)", "defect": "one added H", "method": "Plane-wave PAW DFT in VASP 6.6.1, with the potentials In_d, Ga_d_GW, Zn, O and H, at 450 eV, in a periodic amorphous cell of about 72 metal atoms, made self-consistent at the one k-point (¼, ¼, ¼). Each run begins with a rough one in PBEsol, which in a charged cell gives a BRMIX warning, as it starts from neutral atoms. Every run is a single point at a structure that r²SCAN relaxed in our DFT code, in a cell that a learned potential had quenched. A defect's structure is a minimum from a search about one site. It needn't be the lowest there, nor its charge the stable one. The cell has one defect for about 100 O, and a uniform background cancels any charge. Its O are matched to the perfect film's by the least movement, which also names any vacant site, and a distance from the defect is from the nearest of that site and its H. r²SCAN and LAK are meta-GGAs, and HSE06 is a screened hybrid. A quadrupole coupling, as NMR sees it, is C_Q = eQV_zz/h, where V_zz is the largest principal value in size of the electric field gradient at the nucleus, with the atoms at rest and no spin. η is that tensor's asymmetry, from 0 to 1, and near 1 the sign of C_Q means little. Q is 2.85783 for ²H, −25.58 for ¹⁷O, 772 for ¹¹⁵In, 107 for ⁷¹Ga and 122 for ⁶⁷Zn, in mb (Pyykkö, Mol. Phys. 116, 1328, 2018), the last good to 8%. The cores are frozen, so their polarisation is left out. The atoms described are any H, any hydroxyl's O, the nearest metal to any H on metal and, where electrons are trapped, the nearby metal or pair of metals whose spheres gain most s electrons in r²SCAN. Beside an H, those must also match the metals that hold the electrons in our DFT code. If that leaves no O or no metal, the most changed one is added, which is that within 4 Å whose 1s level the defect moves most, up or down. In, Ga and Zn count as bonded to O within 2.65, 2.35 and 2.5 Å, and to H within 2.45, 2.2 and 2.25, and H to O within 1.3.", "film's_making": "The film is modelled by 6 cubic, periodic and stoichiometric cells of 156 atoms, with no surface and no hydrogen of their own. A learned potential cooled each from a melt, at 10 K/ps from 1,900 to 700 K, at no pressure. 2 more of this film's cells were dropped for beginning to crystallise. r²SCAN relaxed the cells to zero pressure, though a cube keeps a shear stress of about 1 GPa, and aged them: it put a vacancy (neutral, and +2) or a proton at each O, or a hydride beside each metal atom, relaxed, undid that and relaxed again, and kept any form that was over 0.04 eV lower with no O–O or metal–metal bond. A wider search can still find lower ones. A sputtered or ALD film isn't made so, and its structure may differ.", "known_errors": "Against PySCF's r²SCAN with all electrons in 11 small molecules, the gradients at In, Ga and Zn were on average 10 to 12% too small with the usual potentials, and 2 to 4% with semicore ones, which free the next s and p shells. With either they were about 4% too small at O, and 3% too large at H. In four cells of amorphous InGaZnO₄, semicore potentials raised In's by 10%, Ga's by 9% and Zn's by 4%. No value here is corrected for that. In five defects' cells with the usual potentials, a cutoff of 600 eV or four k-points moved an element's in r²SCAN by under 1% on average. No larger cell was tried, and no second code has repeated a film.", "lab_check": "Against seven measured couplings of Zn, Ga and O in crystalline oxides and hydroxides, r²SCAN's median miss was 20%, which misses our bar of 15%, LAK's 20% and HSE06's 18%. r²SCAN's were 20 to 26% too small at three Ga, 43% at the one Zn, and up to 17% too large at three O. With semicore potentials, which we tried afterwards, its median miss was 18%. We found none at In or H, or in a film.", "series": "Quadrupole couplings: added H atoms in amorphous In–Ga–Zn oxide (In:Ga:Zn = 1:1:4)", "cell": {"name": "cell 1, site 83", "atoms_with_no_defect": "In12 Ga12 Zn48 O84", "side_Å": 12.49, "film's_density_g/cm³": 5.7}, "charge": "−1", "hydrogen_is": "a hydroxyl", "atoms_within_4_Å_of_the_defect_or_described_below,_by_their_numbers_in_this_cell,_xyz_in_Å": "H 156: 0.00 0.00 0.00; O 117: -0.82 0.06 -0.52; O 128: 1.71 -0.17 -0.92; Zn 53: 0.34 -0.93 -2.19; Zn 54: -1.25 2.06 -0.52; Ga 23: -2.39 -0.56 0.33; O 111: 0.84 0.33 2.49; O 83: 1.10 -2.20 1.17; Ga 17: 2.48 -1.38 0.22; O 88: 0.48 2.83 -0.86; O 130: -1.97 -2.36 0.30; In 0: 2.52 1.70 -0.89; Ga 21: 0.74 -1.43 2.83; Zn 40: -0.20 -3.45 0.49; O 112: -1.19 -2.36 -2.45; O 77: -3.08 -0.15 1.97; O 145: 0.14 0.31 -3.69; O 84: 3.45 -0.27 1.34; O 118: 2.41 2.71 0.94; Zn 71: 2.67 1.22 2.34; O 85: -3.71 -0.05 -0.78; Zn 57: 0.60 3.68 0.88; In 3: -2.68 2.21 1.63; Zn 35: 0.11 1.84 3.37; O 115: 1.63 -2.39 -2.62; O 73: -2.50 2.29 -2.03; O 125: -0.99 -1.90 3.33", "about_this_form": ["In r²SCAN this form's highest filled level lies over the conduction edge or within 0.3 eV of it, so in a larger cell the band may take its electrons.", "Its H is bonded as at charge +1, and metals nearby trap the two further electrons. Except in Ga-rich films with no In, such forms nearly always lie over their site's form at +1 in HSE06, even with the Fermi level at the conduction edge.", "The film doesn't go back once this defect is undone, so its changes include a lasting rearrangement."], "nuclei": [{"nucleus": "²H of atom 156", "is": "a hydroxyl's H", "neighbours_(and_how_many_O_each_metal_has)": "nearest O at 0.976 and 1.95 Å; its O has Ga at 1.89 Å (4 O), Zn at 2.05 Å (3 O), Zn at 2.26 Å (5 O)", "C_Q_MHz": {"r²SCAN": 0.264, "LAK": 0.264, "HSE06": 0.266}, "η": {"r²SCAN": 0.01, "LAK": 0.01, "HSE06": 0.02}}, {"nucleus": "¹⁷O of atom 117", "is": "a hydroxyl's O", "neighbours_(and_how_many_O_each_metal_has)": "Ga at 1.89 Å (4 O), Zn at 2.05 Å (3 O), Zn at 2.26 Å (5 O); H at 0.976 Å", "from_the_defect_Å": 0.98, "in_the_perfect_film": "Ga at 1.90 Å (4 O), Zn at 2.04 Å (4 O), Zn at 2.08 Å (4 O), In at 2.17 Å (5 O)", "moved_from_there_Å": 2.02, "in_the_perfect_film_in_r²SCAN": {"C_Q_MHz": -2.15, "η": 0.79}, "C_Q_MHz": {"r²SCAN": -5.26, "LAK": -5.55, "HSE06": -5.34}, "η": {"r²SCAN": 0.45, "LAK": 0.43, "HSE06": 0.45}}, {"nucleus": "¹¹⁵In of atom 3", "is": "a metal with a share of the trapped electrons", "neighbours": "O at 2.10, 2.20, 2.30 and 2.42 Å; nearest metal Zn at 2.58 Å", "from_the_defect_Å": 3.84, "in_the_perfect_film": "O at 2.05, 2.11, 2.11, 2.17 and 2.24 Å; nearest metal Zn at 2.91 Å", "moved_from_there_Å": 0.53, "s_electrons_gained_in_r²SCAN": 0.14, "in_the_perfect_film_in_r²SCAN": {"C_Q_MHz": 327, "η": 0.61}, "C_Q_MHz": {"r²SCAN": -279, "LAK": -290, "HSE06": -299}, "η": {"r²SCAN": 0.3, "LAK": 0.27, "HSE06": 0.3}}, {"nucleus": "⁶⁷Zn of atom 54", "is": "a metal with a share of the trapped electrons", "neighbours": "O at 1.92, 1.98 and 2.05 Å; nearest metal In at 2.58 Å", "from_the_defect_Å": 2.47, "in_the_perfect_film": "O at 1.89, 1.99, 1.99 and 2.04 Å; nearest metal Ga at 2.77 Å", "moved_from_there_Å": 0.56, "s_electrons_gained_in_r²SCAN": 0.06, "in_the_perfect_film_in_r²SCAN": {"C_Q_MHz": 37.1, "η": 0.52}, "C_Q_MHz": {"r²SCAN": 14.2, "LAK": 15.1, "HSE06": 15.4}, "η": {"r²SCAN": 0.64, "LAK": 0.62, "HSE06": 0.64}}], "other_atoms_within_4_Å": {"columns": "the atom (and its neighbours), its distance from the defect in Å, C_Q in MHz in the perfect film in r²SCAN, the same here in r²SCAN, LAK and HSE06, and η here in r²SCAN", "rows": ["O 128 (InGaZn) 1.95 5.38 5.10 4.74 5.32 0.51", "Zn 53 (5 O, was 4 O) 2.40 18.8 11.4 11.8 11.6 0.47", "Ga 23 (4 O) 2.48 32.8 18.8 18.9 19.5 0.23", "O 111 (GaZn2) 2.65 3.85 -3.75 -3.50 -3.96 0.73", "O 83 (Ga2Zn) 2.72 5.58 5.65 5.29 5.83 0.21", "Ga 17 (4 O) 2.85 -12.0 -12.8 -12.7 -13.2 0.23", "O 88 (InZn3) 3.00 2.51 -2.71 -2.52 -2.74 0.24", "O 130 (Ga2Zn2) 3.09 3.55 4.66 4.44 4.79 0.21", "In 0 (5 O) 3.17 156 159 158 164 0.10", "Ga 21 (4 O) 3.26 -8.0 -9.5 -9.4 -10.0 0.24", "Zn 40 (4 O) 3.49 27.0 25.3 25.9 25.7 0.33", "O 112 (GaZn3) 3.60 -2.37 -2.21 -2.11 -2.32 0.35", "O 77 (InGaZn2) 3.66 -1.83 2.56 -2.42 2.69 0.99", "O 145 (In2Zn2) 3.70 2.61 -2.43 -2.24 -2.64 0.97", "O 84 (GaZn3) 3.71 -2.42 -2.61 -2.49 -2.73 0.09", "O 118 (InGaZn2) 3.74 2.23 2.00 1.94 2.08 0.41", "Zn 71 (5 O) 3.75 -30.4 -23.1 -23.5 -23.8 0.99", "O 85 (GaZn2) 3.79 3.65 -4.01 -3.75 -4.19 0.82", "Zn 57 (4 O) 3.83 23.1 24.1 24.5 25.0 0.91", "Zn 35 (4 O) 3.84 -24.7 40.1 40.8 40.3 0.29", "O 115 (InZn3) 3.90 3.32 -3.27 -3.05 -3.47 0.87", "O 73 (InZn3) 3.95 -1.93 -1.69 -1.60 -1.80 0.49", "O 125 (GaZn3) 3.96 -2.45 -2.02 -1.88 -2.16 0.28"]}, "run_times": ["r²SCAN ground state, with core levels and field gradients, in VASP, 2 runs (156 to 157 atoms): 424 to 739 s each on 16 vCPUs (AMD EPYC, Intel Xeon).", "LAK ground state, with core levels and field gradients, in VASP (157 atoms): 651 s on 16 vCPUs (Intel Xeon).", "HSE06 ground state, with core levels and field gradients, in VASP (157 atoms): 3,309 s on 16 vCPUs (Intel Xeon)."]}